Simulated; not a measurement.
{"material": "amorphous As₃₆Ga₆Te₅₈", "family": "infrared chalcogenide glasses", "design": {"base": "Te", "second": "Ga", "second_percent": 6, "third": "As", "third_percent": 36, "fourth": null, "fourth_percent": 0}, "nominal_atomic_percent": {"As": 36.0, "Ga": 6.0, "Te": 58.0}, "method": "One cell of this glass, which learned potentials quenched from the melt and DFT then relaxed. One cell's values scatter about the glass's. The melts were cooled under a load, which was chosen to bring six trial glasses near their measured densities. So fast a quench leaves more disorder than a real glass has, and the composition may really crystallise or unmix. VASP then calculated the cells in r²SCAN+rVV10 at one k-point, without spin. A cell counts as relaxed if no force is over 0.15 eV/Å. A learned potential proposes how the ions follow a strain or a field, and directions in which it slides are pinned. That can leave one cell's modulus a fifth too high. The moduli are Voigt's averages, an upper bound. Neighbours are counted within 0.4 Å of the sum of their covalent radii but not across four-membered rings, and their means are over the atoms. The mean bond length averages each kind of bond's median. The formation energy is from the elements' crystals and molecules, whose runs had their own cutoff and k-meshes, with no correction. The electrons' responses are plain r²SCAN's. The spectrum is of independent electrons on a finer mesh, with the empty bands raised by HSE06's shift. Tauc's line is fitted where α is 100,000 to 400,000 per cm. The index is at 1550 nm, from that spectrum alone. The index leaves out the defects' absorption, below the Tauc gap or under 0.25 eV in r²SCAN. A nearly gapless cell's index can be a fifth from the others'.", "check_against_measurements": {"summary": "Against measurements on chalcogenide films and glasses, this method's mean error, and its root-mean-square error in a change, were: density 3% low and 4% (32 cases, and 1 with no value); Young's modulus 14% low and 20% (32 cases); index 7% high and 11% (18 cases); dielectric constant κ 4% high and 24% (8 cases, and 2 with no value); Tauc gap 22% low and 29% (27 cases). Over amorphous materials of all sorts, they were 1% high and 2% for 50 bond lengths, and 1% high and 13% for 53 coordination numbers. Between like materials the Tauc gap did no better than predicting no change. There were too few cases to judge dielectric constant κ. No formation energy or thermal conductivity was compared.", "properties": {"density": {"bar": "met", "least_change_taken_as_resolved": "10%"}, "Young's modulus": {"bar": "missed, with an error in a change of 20%, against a bar of 13% and 44% for predicting no change", "least_change_taken_as_resolved": "22%"}, "refractive index": {"bar": "missed, with an error in a change of 11%, against a bar of 3.5% and 22% for predicting no change", "least_change_taken_as_resolved": "13%"}, "mean bond length": {"bar": "missed, with an error in a change of 2.7% among films, against a bar of 2% and 22% for predicting no change", "least_change_taken_as_resolved": "4%"}, "mean coordination number": {"bar": "missed, with an error in a change of 13% (15% among films), against a bar of 10% and 69% for predicting no change", "least_change_taken_as_resolved": "17%"}}, "failed": {"Tauc gap, between like materials": "an error in a change of 29%, against a bar of 9% and 24% for predicting no change"}}, "doubts": ["Its gap in r²SCAN is under 0.25 eV on the spectrum's finer mesh, and defect levels often inflate such a cell's ε∞, which here is 16.6."], "atoms_in_the_cell": {"As": 36, "Ga": 6, "Te": 58}, "density_g_per_cm3": 5.399, "youngs_modulus_gpa": 18.944, "mean_coordination": 2.58, "mean_bond_length_angstrom": 2.649, "formation_energy_ev_per_atom": 0.052, "static_dielectric_constant": 31.341, "refractive_index": 4.417, "tauc_gap_ev": 0.73, "bulk_modulus_gpa": 18.233, "shear_modulus_gpa": 7.139, "electronic_dielectric_constant": 16.647, "hse06_gap_between_levels_at_gamma_ev": 0.551, "failures": [], "structure_from_the_learned_potential": {"cubic_cell_side_angstrom": 14.714, "positions_angstrom": {"As": [[14.563, 14.101, 10.139], [1.719, 8.189, 10.841], [4.511, 0.961, 13.483], [14.506, 7.154, 3.403], [1.89, 14.629, 11.428], [10.166, 2.502, 2.323], [9.862, 6.068, 9.596], [12.886, 8.509, 4.66], [1.302, 5.122, 12.991], [10.338, 6.74, 12.937], [2.058, 3.265, 14.454], [7.978, 0.684, 0.325], [9.751, 12.312, 8.644], [6.471, 12.162, 13.356], [14.468, 9.373, 6.388], [1.566, 0.946, 5.0], [10.004, 13.96, 14.685], [1.121, 7.134, 14.5], [6.59, 8.963, 7.752], [9.684, 8.036, 6.943], [7.65, 12.033, 9.844], [11.878, 6.506, 10.981], [4.094, 4.392, 0.492], [9.567, 13.525, 4.844], [5.203, 6.137, 5.179], [7.307, 0.591, 6.89], [14.309, 11.763, 10.931], [9.608, 6.396, 1.362], [5.421, 1.526, 8.247], [5.435, 2.264, 0.652], [10.397, 4.153, 0.481], [7.595, 9.249, 14.409], [14.15, 13.369, 6.347], [1.174, 13.75, 8.067], [0.432, 11.923, 13.322], [1.159, 12.11, 4.621]], "Ga": [[4.512, 2.73, 11.76], [6.64, 11.936, 2.506], [12.792, 14.218, 3.168], [2.031, 4.255, 3.684], [13.432, 7.832, 8.023], [2.007, 5.947, 7.016]], "Te": [[11.06, 12.418, 11.078], [6.811, 0.045, 12.613], [2.972, 10.456, 3.027], [9.939, 9.315, 13.085], [6.642, 3.884, 3.941], [12.689, 3.221, 8.982], [6.089, 12.433, 7.737], [0.571, 14.557, 13.702], [4.225, 8.452, 8.706], [11.734, 6.377, 6.536], [7.564, 14.293, 3.249], [13.241, 2.343, 11.552], [0.514, 3.271, 1.846], [4.394, 11.59, 11.773], [10.234, 0.079, 12.201], [8.123, 3.123, 6.244], [4.614, 14.092, 9.543], [7.144, 6.771, 0.503], [14.408, 9.724, 2.561], [8.759, 10.715, 1.524], [3.945, 0.757, 2.196], [12.348, 9.272, 0.614], [11.856, 0.933, 0.966], [9.462, 0.203, 8.397], [8.514, 3.04, 13.709], [1.654, 10.586, 9.709], [4.698, 8.888, 12.293], [4.662, 5.135, 12.791], [2.084, 2.462, 10.795], [0.54, 6.276, 9.225], [12.896, 11.283, 7.268], [12.018, 3.484, 3.871], [7.512, 6.491, 7.438], [3.408, 8.456, 0.008], [13.434, 4.422, 13.337], [1.349, 1.615, 7.532], [8.457, 11.394, 5.938], [3.181, 8.142, 6.088], [9.256, 5.874, 3.89], [4.819, 12.163, 0.632], [9.073, 8.647, 4.451], [11.267, 12.14, 3.417], [0.517, 13.52, 2.498], [12.748, 11.99, 14.368], [14.503, 8.464, 12.639], [3.34, 6.453, 3.253], [12.843, 6.29, 1.564], [7.755, 9.398, 10.074], [3.888, 2.405, 4.495], [9.97, 3.444, 9.377], [0.258, 4.622, 5.602], [8.168, 6.031, 11.636], [5.364, 10.626, 4.4], [4.228, 4.533, 7.046], [12.561, 1.074, 5.258], [3.186, 13.617, 5.33], [12.052, 8.936, 9.967], [6.549, 2.948, 10.11]]}}, "structure_relaxed_by_dft": {"cubic_cell_side_angstrom": 14.789, "positions_angstrom": {"As": [[14.461, 14.241, 10.235], [1.778, 8.355, 10.839], [4.573, 1.138, 13.523], [14.752, 7.236, 3.529], [1.835, 14.662, 11.386], [10.242, 2.574, 2.532], [10.156, 5.98, 9.622], [13.055, 8.555, 4.737], [1.219, 5.274, 13.023], [10.394, 6.706, 12.989], [2.111, 3.358, 14.335], [8.062, 0.782, 0.241], [9.52, 12.357, 8.818], [6.375, 12.236, 13.491], [14.46, 9.575, 6.546], [1.737, 1.008, 4.685], [9.956, 13.942, 14.714], [1.067, 7.208, 14.611], [6.736, 8.797, 7.86], [9.807, 8.009, 6.969], [7.441, 12.017, 10.037], [12.077, 6.502, 11.157], [4.091, 4.596, 0.213], [9.602, 13.181, 4.915], [5.055, 6.655, 5.421], [7.304, 0.475, 6.851], [14.373, 11.843, 10.985], [9.653, 6.265, 1.286], [5.434, 1.632, 8.071], [5.577, 2.591, 0.498], [10.612, 4.053, 0.54], [7.66, 9.2, 14.365], [13.855, 13.362, 6.345], [0.726, 13.998, 7.986], [0.517, 12.013, 13.361], [1.289, 12.197, 4.545]], "Ga": [[4.609, 2.775, 11.645], [6.614, 11.96, 2.479], [12.557, 14.125, 3.312], [2.373, 4.365, 3.603], [13.476, 7.916, 8.101], [1.98, 6.089, 7.13]], "Te": [[11.027, 12.413, 11.022], [6.862, 0.056, 12.712], [2.834, 10.523, 3.131], [10.041, 9.305, 13.152], [6.79, 4.206, 4.084], [12.992, 3.195, 9.344], [5.854, 12.422, 8.002], [0.613, 14.642, 13.733], [4.365, 8.421, 8.871], [11.875, 6.406, 6.536], [7.797, 14.219, 3.272], [13.413, 2.44, 11.981], [0.804, 3.353, 1.806], [4.265, 11.775, 11.878], [10.556, 0.032, 12.301], [8.376, 2.87, 6.062], [4.406, 14.371, 9.391], [7.311, 6.586, 0.211], [14.468, 9.788, 2.542], [8.67, 10.627, 1.507], [4.296, 1.038, 2.19], [12.416, 9.312, 0.626], [11.739, 0.767, 1.133], [9.099, 0.179, 8.762], [8.961, 2.926, 13.629], [1.656, 10.738, 9.733], [4.568, 9.081, 12.43], [4.673, 5.244, 12.545], [2.265, 2.303, 10.471], [0.501, 6.35, 9.297], [12.715, 11.32, 7.476], [12.384, 3.201, 3.942], [7.78, 6.368, 7.556], [3.344, 8.527, 0.067], [13.512, 4.592, 13.69], [0.74, 1.691, 7.035], [8.291, 11.073, 5.81], [3.052, 8.429, 6.377], [9.363, 5.575, 3.828], [4.756, 12.35, 0.688], [9.052, 8.601, 4.51], [11.378, 11.856, 3.546], [0.368, 13.998, 2.784], [12.915, 12.009, 14.521], [14.682, 8.62, 12.712], [3.913, 6.399, 3.075], [12.838, 6.277, 2.037], [7.647, 9.349, 10.254], [4.174, 2.6, 4.576], [10.261, 3.329, 9.385], [0.462, 4.821, 5.421], [8.314, 6.048, 11.502], [5.316, 10.783, 4.459], [4.256, 4.767, 7.082], [11.912, 0.764, 5.469], [3.273, 13.756, 5.305], [12.056, 8.92, 10.062], [6.638, 2.948, 9.974]]}}, "run_times": ["melt and quench on a learned NEP in LAMMPS, and an anneal on PET-MAD-S 1.6, 6 runs (100 atoms): 1,053 to 1,246 s each on 4 vCPUs (AMD EPYC).", "r²SCAN+rVV10 relaxation in VASP, 6 runs (100 atoms): 1,654 to 3,604 s each on 16 vCPUs (AMD EPYC, Intel Xeon).", "r²SCAN response to a field in VASP, 2 runs (100 atoms): 4,539 to 6,767 s each on 16 vCPUs (AMD EPYC).", "r²SCAN+rVV10 force constants in VASP, 2 runs (100 atoms): 801 to 949 s each on 16 vCPUs (AMD EPYC, Intel Xeon).", "r²SCAN+rVV10 elastic constants in VASP, 6 runs (100 atoms): 1,098 to 1,732 s each on 16 vCPUs (AMD EPYC, Intel Xeon).", "HSE06 levels in VASP, 4 runs (100 atoms): 189 to 274 s each on 16 vCPUs (AMD EPYC, Intel Xeon).", "r²SCAN optical spectrum in VASP, 4 runs (100 atoms): 738 to 1,061 s each on 16 vCPUs (AMD EPYC).", "r²SCAN response to a field in VASP, with no result, 2 runs: 64 to 9,202 s each on 16 vCPUs (AMD EPYC, Intel Xeon)."]}